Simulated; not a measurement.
{"formula": "NbPd2", "space_group": "Immm", "property": "dilute substitutional solute", "of": {"solute": "Sn"}, "method": {"name": "r²SCAN supercell, relaxed in a fixed cell and corrected for its strain", "program": "dft", "known_error": "In pure non-magnetic metals, plain r²SCAN missed 22 measured heats of solution by 0.13 eV on average and up to 0.5, 32 changes of volume by 0.6 Å³ and up to 3.8, with transition metals' the worst, and 18 bindings with a vacancy by 0.07 eV and up to 0.2, and all three heats at saturation were 0.3 to 0.7 eV too high; no compound was checked."}, "notes": ["One atom of Sn took the place of one of Pd or Nb in a supercell of 48 atoms that repeats every 9.7 Å, and the atoms were relaxed in the fixed cell. Each of two unlike sites was calculated."], "structure": {"cell": {"a": 2.827, "b": 3.93, "c": 8.41}, "sites": [["Nb", "2a", 0, 0, 0], ["Pd", "4i", 0, 0, 0.3336]], "relaxed_in": "r²SCAN", "starting_structure": "a calculated one from the Materials Project"}, "values": {"replaces": "Pd", "heat_of_solution_from_its_element_eV": -0.3, "chemical_potential_of_the_replaced_atom_for_that_heat_from_its_element_eV": -0.63, "heat_of_solution_at_saturation_eV": 0.19, "change_of_volume_Å3_per_solute_atom": 6.2}, "ground_state": {"method": "r²SCAN", "program": "dft", "energy_above_hull_meV_per_atom": 0, "magnetic_order": "none"}, "notes_on_the_results": {"notes": ["Its heat of solution on Pd is −0.30 eV, counted from grey Sn (space group Fd-3m), so dissolving it gives off heat. That is for the growth of the host that favours the solute most, with a chemical potential, counted from the element at 0 K, of −0.63 eV for Pd, in equilibrium with solid Nb₂Pd from the Materials Project. The heat would be −0.11 eV on Nb, in the growth that favours each. So those differences needn't be site preferences. The Sn prefers the site of Pd to that of Nb by 0.53 eV where the host is grown poorest in Pd, and the site of Pd to that of Nb by 0.02 eV where it is poorest in Nb. At saturation the heat on Pd is 0.19 eV, with chemical potentials, counted from the elements at 0 K, of −0.43 eV for Sn and −0.58 eV for Pd, in equilibrium with solid Pd₂Sn from the Materials Project and solid Nb₃Sn from the Materials Project. The higher the heat at saturation, the less dissolves. r²SCAN puts grey tin about 0.1 eV too low beside the metal, which raises a heat that is counted from it.", "With the Sn on Pd, relaxing moves the nearest atoms: 5 Nb by 0.11 Å outwards on average; 7 Pd by under 0.01 Å on average. The Sn ends 0.06 Å off the site, and as nearest neighbours has 7 Pd at 2.77 to 2.84 Å and 5 Nb at 2.92 Å. By the cell's stress and the host's bulk modulus, each atom of Sn would swell the crystal by 6.2 Å³, or 40% of a mean atom's volume. For the fixed cell's strain, 0.02 eV has been taken off its energy there. This state has no moments, and no run started with one on the solute.", "On Nb the Sn would change the volume by +3.0 Å³, and has 10 Pd at 2.81 to 2.86 Å and 2 Nb at 2.93 Å.", "No site between the atoms was calculated. Each cell was relaxed again after the Sn had been pushed 0.3 Å off its place, so that no symmetry could hold it. That gained no more than 0.02 eV. A lower form may still have been missed. Zero-point motion and the entropy of vibrations are left out."]}, "run_times": {"this_property": ["Choice of a supercell: 3 s on 16 vCPUs (AMD EPYC).", "r²SCAN single point (3 atoms, 3,072 k-points): 14 s on 16 vCPUs (AMD EPYC).", "r²SCAN single point, 6 runs: from 19 s (3 atoms, 3,072 k-points) to 5.5 min (48 atoms, 192 k-points) on 16 vCPUs (Intel Xeon), summing to 12 min.", "r²SCAN relaxation in a fixed cell, 6 runs (48 atoms, 3×3×3 k-mesh): from 15 s (3 steps) to 2.0 min (5 steps) on 16 vCPUs (Intel Xeon), summing to 7.3 min.", "Together these used 5.2 vCPU-hours.", "Its runs, timed or not, include those on the perfect crystal, but not any shared ones behind its elements' energies and its competing phases."]}}